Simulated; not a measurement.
{"formula": "ScNb2Fe9", "space_group": "R-3m", "property": "Bader charges", "method": {"name": "r²SCAN, with Bader's analysis of the density", "program": "our DFT code", "known_error": "In our tests on over 100 crystals, our DFT code's and VASP's mean charges of an element differed by 0.01 e in the median, and by about 0.3 e at most, in perchlorates, where our DFT code's match a calculation with all the electrons."}, "notes": ["Sites are numbered by element in the order of the structure's list, and are given only where an element's atoms differ by 0.05 e or more.", "A Bader charge is not an oxidation state: in a salt it's usually smaller, and in an alloy it also counts how the atoms share the space.", "Our own script averages the atoms' charges, and gives any maximum of the density on a bond between two like atoms of a non-metal or metalloid to those atoms.", "Electrons between the atoms, as in an electride, count as an atom's unless the density has a maximum there.", "The remaining notes are on the crystal's structure and ground state.", "r²SCAN puts the magnetic metals Cr, Fe and Co too low in energy beside many of their compounds, so one that has been made can seem unstable, most of all where that element is among its competing phases.", "r²SCAN can give a metal moments that are too large, or that the real one lacks, and can choose the wrong order."], "structure": {"cell": {"a": 4.889, "c": 23.661}, "sites": [["Sc", "3a", 0, 0, 0], ["Nb", "6c", 0, 0, 0.1431], ["Fe", "3b", 0, 0, 0.5], ["Fe", "6c", 0, 0, 0.3331], ["Fe", "18h", 0.1655, 0.8345, 0.2484]], "relaxed_in": "r²SCAN", "starting_structure": "a calculated one from the Alexandria database"}, "values": {"mean_charges_e": {"Sc": 1.6, "Nb": 0.91, "Fe": -0.38}, "charges_of_unlike_sites_e": {"Fe1": -0.42, "Fe2": -0.32, "Fe3": -0.39}, "mean_basin_volumes_Å3": {"Sc": 10.9, "Nb": 15.3, "Fe": 13.5}}, "ground_state": {"method": "r²SCAN", "program": "our DFT code", "energy_above_hull_meV_per_atom": 35, "magnetic_order": "ferrimagnetic"}, "run_times": {"this_property": ["Our DFT code, r²SCAN single point with Bader charges (12 atoms, 500 k-points, spin-polarised): 34 s on 16 vCPUs (AMD EPYC)."]}}